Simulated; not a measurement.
{"formula": "Sc4TiN5", "space_group": "I4/mmm", "property": "Raman spectrum", "method": {"name": "harmonic modes at Γ, from force constants by perturbation theory in r²SCAN", "program": "The DFT code, with our own scripts for the modes and their symmetries", "known_error": "In our tests on 8 metals, half of 23 measured Raman lines were met within 2.1%, but three were 13 to 15% off."}, "notes": ["Only a few kinds of bond are examined in naming a mode's motion, so it may also stretch others.", "The lines' areas aren't calculated.", "The k-points can move a metal's low modes far: in our tests a denser mesh raised one by half in one metal, and made a large imaginary one real in another."], "caution": "Some of these results are doubtful; see the notes after them.", "values": {"lines_allowed_by_symmetry": 8, "strongest_line_cm-1": null, "strongest_line_percent_of_area": null, "strongest_line_efficiency_1e-9_per_cm_per_sr": null, "total_efficiency_1e-9_per_cm_per_sr": null, "lines": [{"frequency_cm-1": 175, "symmetry": "Eg", "kinetic_energy_and_motion": "Sc 87%"}, {"frequency_cm-1": 263, "symmetry": "A1g", "kinetic_energy_and_motion": "Sc 88%"}, {"frequency_cm-1": 264, "symmetry": "Eg", "kinetic_energy_and_motion": "Sc 96%"}, {"frequency_cm-1": 334, "symmetry": "A1g", "kinetic_energy_and_motion": "Sc 93%"}, {"frequency_cm-1": 428, "symmetry": "Eg", "kinetic_energy_and_motion": "N 91%; stretches Sc–N"}, {"frequency_cm-1": 456, "symmetry": "Eg", "kinetic_energy_and_motion": "N 92%; stretches Sc–N"}, {"frequency_cm-1": 519, "symmetry": "A1g", "kinetic_energy_and_motion": "N 87%"}, {"frequency_cm-1": 576, "symmetry": "A1g", "kinetic_energy_and_motion": "N 93%"}], "optical_modes_by_where_symmetry_allows_them": {"Raman": "4A1g + 4Eg", "infrared": "5A2u + 5Eu"}}, "structure": {"cell": {"a": 3.143, "c": 22.159}, "sites": [["Sc", "4e", 0, 0, 0.1994], ["Sc", "4e", 0, 0, 0.4021], ["Ti", "2a", 0, 0, 0], ["N", "2b", 0, 0, 0.5], ["N", "4e", 0, 0, 0.0952], ["N", "4e", 0, 0, 0.3009]], "relaxed_in": "r²SCAN", "starting_structure": "a calculated one from the Alexandria database"}, "ground_state": {"method": "r²SCAN", "program": "dft", "energy_above_hull_meV_per_atom": 15, "magnetic_order": "none"}, "notes_on_the_results": {"notes": ["In r²SCAN the crystal has no gap, so any laser would be in resonance.", "A separate calculation of its harmonic spectrum, by frozen waves, found no imaginary mode at its own wavevectors."]}, "run_times": {"this_property": ["r²SCAN DFPT Γ-point phonons with their ground state (10 atoms, 1,024 k-points): 28 min on 16 vCPUs (Intel Xeon)."]}}